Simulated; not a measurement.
{"formula": "BaAu2SiSe4", "space_group": "I222", "property": "large polarons", "method": {"name": "r²SCAN+rVV10, by Fröhlich's model and Feynman's solution of it, from the band masses, the Born charges and the vibrations at Γ, with the response to a field in r²SCAN", "program": "dft", "known_error": "In our tests on six simple semiconductors and halides, the electrons' coupling lay within 20% of the value that follows from measurements in five (listed by Devreese, arXiv:cond-mat/0004497) and was half of it in CuCl (whose measured phonon we took from memory), and holes, edges of d or f bands and compounds of Pb, Bi or Po weren't tested."}, "notes": ["Spin–orbit coupling is left out. Where an edge is made of the levels of Au or Se, other than s levels, it can change that carrier's mass severalfold, and the other values change with the mass.", "Masses are in electron masses, at the polar phonons' energy from each band edge, and α is the Fröhlich coupling. The model leaves out short-range forces, which can trap a carrier whatever its α.", "Here k is in the reciprocal vectors of the cell that is given."], "caution": "Some of these results are doubtful; see the notes after them.", "values": {"electron_frohlich_coupling": null, "electron_polaron_binding_meV": null, "electron_polaron_mass_m_e": null, "hole_frohlich_coupling": null, "hole_polaron_binding_meV": null, "hole_polaron_mass_m_e": null, "mean_longitudinal_polar_phonon_meV": null}, "structure": {"cell": {"a": 6.599, "b": 7.921, "c": 8.252}, "sites": [["Ba", "2a", 0, 0, 0], ["Au", "4j", 0, 0.5, 0.1762], ["Si", "2c", 0, 0, 0.5], ["Se", "8k", 0.1929, 0.1739, 0.6605]], "relaxed_in": "r²SCAN+rVV10", "starting_structure": "a calculated one, made by putting other elements into a structure from the Materials Project or the Crystallography Open Database and relaxing it with the learned potential PET-OMat"}, "ground_state": {"method": "r²SCAN+rVV10", "program": "dft", "energy_above_hull_meV_per_atom": 26, "magnetic_order": "none"}, "notes_on_the_results": {"notes": ["A polar vibration is so soft that the coupling depends on small errors in the forces. The lowest polar one lies at 28 cm⁻¹, and its kinetic energy is 50% Ba, 30% Se and 19% Au. Adding (2.5 meV)² to the square of each vibration's energy changes the coupling by more than our limit of 8%.", "ε∞ is 6.83 and ε₀ is 12.6, and 1/ε∞ − 1/ε₀, as a mean over directions, is 0.0661. The longitudinal polar modes that screen most lie between 4 and 50 meV. One mean stands for them only roughly. Of all this, only ε∞ counts as a value.", "Electrons, at Γ: the conductivity mass is 0.26, and α uses ⟨√m⟩² = 0.27. Summed over the polar modes, α is 1.30, and with a mean phonon of 11 meV the length √(ħ/2mω) is 35.5 Å. The polaron is bound by 15.0 meV, and its mass is 0.33. None of these numbers for the electrons counts as a value, since they rest on that soft vibration.", "Holes, at the zone-boundary point k = (0, 0, 1): the conductivity mass is 0.40, and α uses ⟨√m⟩² = 0.48. Summed over the polar modes, α is 1.72, and with a mean phonon of 11 meV the length √(ħ/2mω) is 26.7 Å. The polaron is bound by 19.7 meV, and its mass is 0.61. With the band's anisotropy, the coupling is taken to add to the polaron's mass as α = 2.15 would in a round band. By direction and band, the masses run from about 0.23 to 1.9 or more, so one mass stands for them only roughly. None of these numbers for the holes counts as a value, since they rest on that soft vibration.", "With so narrow a calculated gap, ε∞ and a light band's mass can be far off, and the polarons' values with them.", "The remaining notes are on the crystal's structure and ground state.", "At its size, the gap in r²SCAN+rVV10 is typically 20 to 40% too narrow, by our tests, and can be under half the real one."]}, "run_times": {"this_property": ["r²SCAN+rVV10 finite-difference Γ-point phonons with their ground state (8 atoms, 96 k-points): 2.3 min on 4 vCPUs (Intel Xeon 6975P-C).", "r²SCAN+rVV10 finite-difference Γ-point phonons with their ground state (8 atoms, 384 k-points): 2.2 min on 16 vCPUs (AMD EPYC).", "r²SCAN DFPT permittivity and Born charges with their ground state (8 atoms, 96 k-points, further k-points of its own for the field's response): 1.8 min on 4 vCPUs (Intel Xeon 6975P-C).", "r²SCAN+rVV10 single point with band energies, 2 runs (8 atoms, 96 k-points, bands at 49 k-points): 33 s each on 4 vCPUs (Intel Xeon).", "Together these used 56 vCPU-minutes."]}}